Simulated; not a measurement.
{"material": "amorphous Hf₇₅Si₂₅ oxide", "nominal_atomic_percent": {"Hf": 25.0, "O": 66.67, "Si": 8.33}, "how_its_cells_were_made": "The learned potential PET-MAD-S 1.6 cooled 6 melts of about 100 atoms (starting temperature 4300 to 4500 K) at 94 to 98 K/ps, with its pressure corrected to DFT's, to 45% of their starting temperature, and then to 300 K in a few ps. VASP, in r²SCAN+rVV10 without spin, then relaxed each glass's atoms and volume at 0 K. Springs kept the hot anions from pairing. So fast a quench leaves more disorder than a real glass has, and the composition may really crystallise or unmix.", "cell": "Number 3 of 6. One cell's values scatter about the glass's.", "atoms_in_the_cell": {"Hf": 25, "O": 66, "Si": 8}, "structure": {"method": "A learned potential's quench, last relaxed in r²SCAN+rVV10 by our DFT code.", "cubic_cell_side_angstrom": 10.625, "positions_angstrom": {"Hf": [[5.85, 1.09, 2.26], [10.27, 6.29, 3.0], [3.46, 8.49, 10.04], [7.81, 2.35, 5.38], [5.4, 0.16, 8.58], [3.0, 4.61, 3.76], [9.12, 1.66, 8.49], [1.39, 3.72, 7.91], [5.13, 5.4, 9.31], [2.97, 7.01, 6.59], [2.46, 5.43, 0.67], [10.09, 4.0, 0.55], [2.87, 8.75, 3.22], [0.86, 9.29, 5.71], [1.61, 0.59, 8.87], [7.12, 4.18, 2.67], [5.37, 9.65, 5.07], [1.95, 1.78, 1.94], [8.08, 7.14, 0.31], [5.12, 6.83, 2.15], [6.12, 7.68, 7.61], [0.52, 6.54, 8.79], [5.49, 4.37, 5.54], [8.22, 5.0, 8.18], [2.93, 1.41, 5.84]], "O": [[4.61, 0.4, 6.53], [10.06, 9.87, 1.2], [7.36, 4.44, 4.74], [6.97, 7.98, 5.45], [6.4, 8.15, 1.27], [9.08, 5.51, 9.98], [1.34, 0.22, 6.89], [9.58, 2.73, 4.45], [6.77, 6.59, 9.33], [5.19, 4.95, 3.33], [3.06, 6.33, 2.57], [1.08, 4.57, 9.89], [2.58, 3.8, 1.97], [10.01, 7.86, 9.91], [5.41, 8.86, 9.15], [8.03, 9.16, 10.4], [7.21, 1.23, 9.1], [8.96, 7.31, 2.05], [6.62, 3.99, 9.24], [0.89, 8.04, 2.58], [2.79, 2.2, 7.76], [4.68, 0.12, 3.55], [9.22, 8.98, 6.16], [0.33, 2.28, 8.85], [4.1, 1.92, 1.46], [4.55, 8.32, 6.42], [6.1, 2.71, 6.32], [3.7, 8.63, 1.35], [1.74, 10.38, 2.3], [0.91, 4.65, 4.1], [8.89, 0.84, 6.63], [1.04, 2.97, 6.1], [0.23, 2.36, 1.33], [8.5, 3.22, 7.27], [8.25, 6.85, 7.26], [4.36, 6.4, 0.28], [6.78, 2.32, 3.54], [6.61, 2.77, 1.04], [10.25, 5.04, 7.74], [4.18, 6.92, 8.38], [4.75, 8.12, 3.75], [3.46, 10.33, 9.0], [3.77, 4.05, 10.21], [10.08, 10.55, 9.14], [10.45, 9.88, 4.03], [2.04, 7.01, 10.05], [2.39, 1.78, 10.41], [6.74, 5.72, 1.39], [8.62, 2.87, 10.12], [2.17, 5.52, 7.71], [9.5, 6.75, 4.84], [3.72, 5.6, 5.44], [9.06, 4.56, 2.26], [7.19, 0.09, 5.04], [5.96, 5.48, 7.21], [0.6, 5.54, 1.42], [7.37, 10.44, 2.15], [2.6, 10.12, 4.86], [6.95, 9.7, 7.4], [5.09, 2.03, 9.59], [5.73, 0.01, 0.32], [1.15, 7.93, 7.37], [3.81, 3.08, 4.92], [1.99, 7.75, 4.93], [1.42, 9.54, 10.12], [1.57, 2.09, 3.92]], "Si": [[6.88, 2.59, 10.05], [0.47, 3.13, 4.6], [6.91, 9.64, 0.83], [10.37, 9.41, 10.29], [0.29, 9.57, 2.53], [8.49, 7.5, 5.78], [8.06, 10.14, 6.28], [3.87, 2.44, 10.55]]}}, "density": {"method": "The volume that VASP's r²SCAN+rVV10 gave after the learned potential's quench.", "known_error": "It was 4% from the measured density (root mean square) in 45 oxide glasses and dense films.", "g_per_cm3": 7.95}, "thermal_conductivity": {"method": "Calculated by the harmonic theory of Allen and Feldman, in r²SCAN+rVV10 without spin, by our plane-wave PAW DFT code. That relaxed the cell's atoms again at its volume, to 0.003 eV/Å, and found its force constants by perturbation theory, at 500 eV and Γ. They were interpolated to 4×4×4 wavevectors, with the long-ranged forces of the Born charges. A mode's diffusivity sums its couplings to the others by the heat flux, and we gave that sum's delta function a Gaussian's standard deviation of 1.2 meV, which is four spacings of the lower half of the modes. The modes have Bose–Einstein statistics, and the structure is frozen at every temperature. Anharmonicity, the long free paths of sound waves, any electrons' heat and a film's interfaces are left out.", "known_error": "It usually reads low, and it failed its check on films. For about 55 bulk oxide glasses at room temperature, it gave a median 0.8 of the measured value, and 0.65 to 1.1 for eight in ten. About a quarter of those were measured as diffusivities, which we multiplied by our own heat capacities. For 19 oxide and nitride films the median was 0.8 too, but that range was 0.5 to 1.6, and it predicted the changes between one laboratory's films no better than assuming none. In–Zn and In–Ga–Zn oxides read 0.45 to 0.75, and no oxide of Hf or Zr could be checked. Other temperatures are nearly unchecked, and the cold values can be much lower still, as Si₃N₄'s was at 100 K.", "at_300_k_w_per_m_k": 0.758, "along_x_y_and_z_at_300_k_w_per_m_k": [0.749, 0.782, 0.744], "by_temperature_w_per_m_k": {"100 K": 0.368, "150 K": 0.511, "200 K": 0.619, "250 K": 0.7, "300 K": 0.758, "400 K": 0.834, "500 K": 0.877, "600 K": 0.903}}, "dielectric_response": {"method": "Perturbation theory in r²SCAN+rVV10 by our DFT code, on a shifted 2×2×2 mesh, with the ions' part from the harmonic modes at Γ. One soft mode can dominate that part in a cell.", "known_error": "These weren't themselves checked against measurements. In 356 oxide cells both constants were a median 2% above those of a method in VASP, whose static constant erred by about 25% against measured oxides. That one was 1.6 to 1.8 times too high for five of nine films with much La or Zr, and only 0.4 to 0.6 of the four highest measured constants, those of Nb₂O₅, SrTa₂O₆, LaLuO₃ and a bismuth borate.", "electronic_dielectric_constant": 3.92, "static_dielectric_constant": 16.3, "mean_born_charges_e": {"Hf": 4.93, "O": -2.3, "Si": 3.54}}, "run_times": ["r²SCAN+rVV10 relaxation, perturbation theory with a field and Allen–Feldman sums in our DFT code (99 atoms): 712 s on 16 vCPUs (AMD EPYC)."]}